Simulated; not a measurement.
{"layers_of": "NH3", "formula": "H3N", "series": "Only the coverage changes.", "face": "CoSi₂(110)", "about": "Part of a network of reactions for the thermal atomic layer deposition of CoSi2 on itself. The slab was cut from the crystal at rev-vdW-DF2's lattice (a = 5.349 Å), and is 7.6 Å thick, with its lowest 60% of atoms held and Co and Si outermost. In rev-vdW-DF2 its surface energy is 16% above that of the lowest face that was tried, (111), at chemical potentials midway between those of the film's equilibria with its two neighbouring solids. In rev-vdW-DF2's tests of this slab with Cl, CO and an adatom, a finer k-mesh than the energies' moved an energy of adsorption by up to 0.03 eV (1.8%), a wider cell (where the site was the same) by 0.02 eV (1.3%), and more held layers by 0.03 eV (1.8%), where the percentages are of those energies' mean size.", "method": "Plane-wave PAW DFT in our DFT code. rev-vdW-DF2 made the structures and vibrations, from starts that learned potentials proposed, and r²SCAN+rVV10, optB88-vdW and RPBE are single points on those structures. optB88-vdW is close kin to rev-vdW-DF2, so their agreement shows little. RPBE has no dispersion, so it binds large fragments too weakly, to the slab and to each other. A star marks what is adsorbed. Energies are electronic, with no zero-point energy unless they say so. PET-MAD ran with D3 dispersion. The slab is Co30Si60, with its lowest 54 atoms held, in a cell of 1.21 nm² by 22.5 Å, with a dipole correction. Its k-mesh is 2×2 shifted for structures and 3×3 shifted for energies, which are extrapolated from a Gaussian smearing of 0.2 eV. Each energy had a search for lower electronic states. rev-vdW-DF2's also tested for a magnet, and the other methods have spin only where it found one. Each layer is the lowest that was found with every copy whole and touching the slab, and with no atom of the slab over about 1.8 Å from its site. It has to repeat with the cell, so an order that doesn't fit is missed. Copies may not come within bonding distance, of about 1.25 single bonds, except by metal, Si or B atoms, or as bare P. Nothing here tests a layer against breaking up, or against a compound of the film.", "known_errors": ["Against 9 binding energies of H, O and small molecules on Ru, Rh and Ir, derived from measurements, the mean absolute error was 0.33 eV (29% of the mean size) in rev-vdW-DF2, 0.49 (43%) in r²SCAN+rVV10, 0.33 (29%) in optB88-vdW and 0.29 (25%) in RPBE. In rev-vdW-DF2, all of them were too strong. RPBE's error is mostly that of NH₃ and two alkanes, which it binds too weakly or not at all. In rev-vdW-DF2, 7 differences between them of over 0.2 eV (0.61 on average) were 25% off, and 100% had the right sign. So rev-vdW-DF2 missed our pass mark (0.2 eV and 25%, with differences under 50% off and 85% right in sign). Trends between faces are barely tested. No measured case had a halogen, a precursor or a large ligand, or was on Mo or a compound.", "Against the 7 densest layers seen in vacuum on Ru and Rh, the mean absolute error was 0.10 of a layer (17% of the mean size) in rev-vdW-DF2, 0.14 (23%) in r²SCAN+rVV10, 0.10 (17%) in optB88-vdW and 0.08 (14%) in RPBE. Ours end where one more molecule binds by under 30 kT, partly at assumed temperatures, and Cl's and Br's were 56% and 31% too dense in rev-vdW-DF2, though slow sticking may limit the measured ones. Against 2 measured falls of binding with coverage on Ru, the mean absolute error was 0.18 eV (41% of the mean size) in rev-vdW-DF2, 0.15 (34%) in r²SCAN+rVV10, 0.18 (40%) in optB88-vdW and 0.07 (16%) in RPBE. So rev-vdW-DF2 met our pass mark (20% in the layers, and 0.2 eV and 50% in the falls). No measured case was of a large ligand, or on Mo or a compound.", "For 42 random fragments and faces, a search twice as long from another seed differed by 0.010 eV a copy on average over 216 counts (4% of their mean change with coverage), and 0.24 at worst, where no atom of the slab had moved by over 0.8 Å. Where one had, it was 0.037 eV a copy on average over 69 counts (11% of their mean change with coverage), and 0.23 at worst.", "In 54 random cases with no spin in the narrower cells, VASP's r²SCAN+rVV10 gave the changes in a copy's mean energy with coverage within 0.011 eV of this program's on average (2.4% of their mean size), and 0.05 eV at worst."], "search": "At each count the learned potential PET-MAD began 64 to 96 relaxations, of ordered and random arrangements and of changes to the lowest. Another learned potential also ranked the lowest, with short anneals. DFT relaxed up to 4 of each count, and a lower one may exist.", "reaction": "NH3(g) → NH3*", "how_to_read": "A further copy's energy is the mean for those added since the row before. Structures have z from the clean slab's highest atom, and leave out H. Distances between copies leave out H. Only the last listed copy vibrates, with everything else still, and it needn't be a typical one.", "clean_face_in_rev-vdW-DF2": {"sides_Å": [[11.35, 0.0], [-3.78, 10.7]], "repeats_of_its_smallest_cell": 6, "work_function_eV": 5.09, "highest_atoms_Å": "Co 0.63 6.24 -1.92; Co 5.67 8.02 -1.92; Co 1.89 2.67 -1.93; Co 6.94 4.46 -1.93; Co -0.63 9.81 -1.93; Co 8.20 0.89 -1.92; Si 1.27 8.47 -1.87; Si 6.31 10.26 -1.87; Si 2.53 4.91 -1.87; Si 7.57 6.69 -1.87; Si 3.79 1.34 -1.87; Si 8.84 3.12 -1.87; Si -1.27 7.58 -1.87; Si 3.77 9.36 -1.87; Si -0.01 4.01 -1.87; Si 5.03 5.79 -1.87; Si 1.25 0.44 -1.87; Si 6.29 2.23 -1.87; Co -2.52 7.13 0.00; Co 2.52 8.92 0.00; Co -1.26 3.57 0.00; Co 3.78 5.35 0.00; Co 0.00 0.00 0.00; Co 5.04 1.78 0.00; Si -0.63 5.80 -0.04; Si 4.41 7.58 -0.04; Si 0.64 2.23 -0.03; Si 5.68 4.01 -0.04; Si -1.88 9.37 -0.03; Si 6.94 0.45 -0.04; Si 1.89 6.68 -0.04; Si 6.93 8.47 -0.04; Si 3.15 3.12 -0.03; Si 8.19 4.90 -0.03; Si 0.62 10.25 -0.03; Si 9.45 1.33 -0.04"}, "layers": [{"copies": 1, "per_nm²": 0.8, "each_further_copy_eV": {"rev-vdW-DF2": -1.03, "r²SCAN+rVV10": -1.14, "optB88-vdW": -1.05, "RPBE": -0.65, "range": "0.49 eV, 51% of their mean size (0.11 eV without RPBE)", "signs": "agree"}, "in_rev-vdW-DF2": {"copies_by_their_bonds": {"N to 1 Co": 1}, "bonds_to_the_slab_Å": {"N–Co": "2.08"}, "mean_bader_charge_e": 0.12, "work_function_eV": 4.33, "largest_move_of_a_slab_atom_Å": 0.17, "the_last_copy's_wavenumbers_cm-1": "61 116 130 325 599 608 1180 1595 1598 3326 3435 3443", "structure_Å": "N 4.97 1.78 2.25"}}, {"copies": 4, "per_nm²": 3.3, "each_further_copy_eV": {"rev-vdW-DF2": -0.78, "r²SCAN+rVV10": -0.88, "optB88-vdW": -0.79, "RPBE": -0.36, "range": "0.52 eV, 74% of their mean size (0.10 eV without RPBE)", "signs": "agree"}, "mean_of_all_copies_eV": {"rev-vdW-DF2": -0.85, "r²SCAN+rVV10": -0.95, "optB88-vdW": -0.85, "RPBE": -0.43}, "in_rev-vdW-DF2": {"copies_by_their_bonds": {"N to 1 Co": 4}, "bonds_to_the_slab_Å": {"N–Co": "2.08"}, "to_the_nearest_other_copy_Å": "4.07", "mean_bader_charge_e": 0.06, "work_function_eV": 2.84, "largest_move_of_a_slab_atom_Å": 0.14, "the_last_copy's_wavenumbers_cm-1": "102 135 141 314 569 591 1119 1582 1587 3300 3413 3435", "structure_Å": "N 4.92 1.89 2.21; N -2.65 7.24 2.21; N 10.22 3.46 2.21; N 2.65 8.81 2.21"}}, {"copies": 6, "per_nm²": 4.9, "each_further_copy_eV": {"rev-vdW-DF2": -0.35, "r²SCAN+rVV10": -0.43, "optB88-vdW": -0.36, "RPBE": 0.13, "range": "0.56 eV, 176% of their mean size (0.08 eV without RPBE)", "signs": "differ, but only by RPBE's"}, "mean_of_all_copies_eV": {"rev-vdW-DF2": -0.68, "r²SCAN+rVV10": -0.78, "optB88-vdW": -0.69, "RPBE": -0.25}, "in_rev-vdW-DF2": {"copies_by_their_bonds": {"N to 1 Co": 6}, "bonds_to_the_slab_Å": {"N–Co": "2.10"}, "to_the_nearest_other_copy_Å": "3.78", "mean_bader_charge_e": 0.01, "work_function_eV": 2.51, "largest_move_of_a_slab_atom_Å": 0.13, "the_last_copy's_wavenumbers_cm-1": "101 129 156 293 522 546 1084 1569 1584 3274 3394 3412", "structure_Å": "N 5.06 1.78 2.23; N -1.29 3.57 2.23; N 3.77 5.34 2.23; N -2.53 7.14 2.23; N 2.53 8.91 2.23; N 0.03 0.02 2.23"}}, {"copies": 8, "per_nm²": 6.6, "each_further_copy_eV": {"rev-vdW-DF2": 0.37, "r²SCAN+rVV10": 0.3, "optB88-vdW": 0.44, "RPBE": 1.01, "range": "0.71 eV, 134% of their mean size (0.14 eV without RPBE)", "signs": "agree"}, "mean_of_all_copies_eV": {"rev-vdW-DF2": -0.42, "r²SCAN+rVV10": -0.51, "optB88-vdW": -0.41, "RPBE": 0.07}, "in_rev-vdW-DF2": {"copies_by_their_bonds": {"N to 1 Co": 5, "N to 1 Si": 3}, "bonds_to_the_slab_Å": {"N–Co": "2.12 to 2.17", "N–Si": "2.12 to 2.15"}, "to_the_nearest_other_copy_Å": "3.00 to 3.81", "mean_bader_charge_e": -0.08, "work_function_eV": 2.44, "largest_move_of_a_slab_atom_Å": 0.24, "the_last_copy_is_bonded": "N to 1 Co", "the_last_copy's_wavenumbers_cm-1": "111 133 164 284 517 530 1089 1565 1585 3255 3376 3389", "structure_Å": "N 6.31 4.05 1.96; N 1.57 5.89 1.87; N -1.30 3.43 2.27; N 5.19 7.60 1.92; N 4.60 1.60 2.20; N 9.15 7.29 2.28; N 2.39 9.03 2.21; N 7.64 10.78 2.25"}}, {"copies": 9, "per_nm²": 7.4, "each_further_copy_eV": {"rev-vdW-DF2": 1.5, "r²SCAN+rVV10": 1.59, "optB88-vdW": 1.6, "RPBE": 2.29, "range": "0.79 eV, 45% of their mean size (0.10 eV without RPBE)", "signs": "agree"}, "mean_of_all_copies_eV": {"rev-vdW-DF2": -0.21, "r²SCAN+rVV10": -0.27, "optB88-vdW": -0.19, "RPBE": 0.32}, "in_rev-vdW-DF2": {"copies_by_their_bonds": {"N to 1 Si": 6, "N to 1 Co": 3}, "bonds_to_the_slab_Å": {"N–Co": "2.17", "N–Si": "2.13 to 2.14"}, "to_the_nearest_other_copy_Å": "3.57 to 3.61", "mean_bader_charge_e": -0.13, "work_function_eV": 2.4, "largest_move_of_a_slab_atom_Å": 0.27, "the_last_copy_is_bonded": "N to 1 Si", "the_last_copy's_wavenumbers_cm-1": "108 136 181 221 570 633 1112 1487 1521 3108 3234 3276", "structure_Å": "N 8.86 7.01 2.35; N 10.12 3.44 2.35; N 7.64 10.58 2.35; N 4.70 8.54 1.88; N 5.95 4.97 1.89; N 7.23 1.40 1.88; N 1.08 7.25 1.86; N 2.35 3.69 1.86; N -0.17 10.82 1.86"}}], "denser_layers": "With 10 copies PET-MAD's relaxations left no such layer: a copy rose out of contact with the slab (64 starts). DFT didn't try that count. Beyond 8 in the cell further copies are unbound against NH3(g) in every method, so those rows are forced packings. A real layer may saturate well before that.", "lower_structures": ["In rev-vdW-DF2, with 8 in the cell, a start in which a copy rose out of contact with the slab ended 1.07 eV a cell lower, so that layer is at best metastable.", "In rev-vdW-DF2, with 9 in the cell, a start in which a copy rose out of contact with the slab ended 1.86 eV a cell lower, so that layer is at best metastable."], "whether_the_methods_agree_on_further_copies": {"margin_eV": 0.05, "on_each_member's_sign": {"agree": 4, "disagree": 1}, "on_each_pair's_order": {"agree": 10, "disagree": 0}}, "doubts": ["Some of these results are doubtful; see the notes after them."], "notes_on_the_results": {"doubts": ["The layer of 8 had the program's warning on its electronic state: density in vacuum.", "The layer of 9 had the program's warning on its electronic state: density in vacuum."]}, "run_times": ["a search for a fragment's layers with the learned potential PET-MAD (138 atoms): 4,121 s on 16 vCPUs (Intel Xeon).", "anneals by molecular dynamics, and relaxations with a learned potential, and not DFT, 5 runs (94 to 126 atoms): 103 to 144 s each on one shared H100.", "relaxations with a learned potential, and not DFT, 5 runs (94 to 126 atoms): 1 to 4 s each on one shared H100.", "rev-vdW-DF2 relaxation of a slab in our DFT code, 19 runs (90 to 126 atoms): 25 to 513 s each on 16 vCPUs (AMD EPYC, Intel Xeon).", "rev-vdW-DF2 single point on a slab in our DFT code, with a search for lower electronic states, 7 runs (90 to 126 atoms): 28 to 953 s each on 16 vCPUs (AMD EPYC, Intel Xeon).", "r²SCAN+rVV10 single point on a slab in our DFT code, with a search for lower electronic states, 6 runs (90 to 126 atoms): 149 to 533 s each on 16 vCPUs (AMD EPYC, Intel Xeon).", "optB88-vdW single point on a slab in our DFT code, with a search for lower electronic states, 6 runs (90 to 126 atoms): 46 to 219 s each on 16 vCPUs (AMD EPYC, Intel Xeon).", "RPBE single point on a slab in our DFT code, with a search for lower electronic states, 6 runs (90 to 126 atoms): 37 to 136 s each on 16 vCPUs (Intel Xeon).", "rev-vdW-DF2 force constants of an adsorbate by finite differences in our DFT code, 5 runs (94 to 126 atoms): 332 to 712 s each on 16 vCPUs (AMD EPYC, Intel Xeon)."]}